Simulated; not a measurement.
{"formula": "Li2WO3(TeO3)", "space_group": "P2_1/c", "property": "formation and cohesive energy", "units": {"formation energy": "eV per atom", "cohesive energy": "eV per atom"}, "notes": ["The measured volume is a single paper's, mostly at room temperature, and other papers' can differ from it by 1 or 2%.", "These energies are for 0 K, without zero-point motion, and without spin–orbit coupling unless their method names it.", "The starting structure is a measured one from the Crystallography Open Database, with 40 atoms in the primitive cell.", "The ground states with a U are in PBE+U (U = 6.2 eV on W).", "A method without structure_from relaxed the crystal itself. Its time sums all of its runs on this crystal, with any search of magnetic orders. A method with structure_from starts from that ground state, whose runs its time leaves out, and so does one with relaxed_again_from, which then relaxes the crystal by its own method. Runs on elements and free atoms, which many crystals share, are mostly left out too. Machines differ, so like runs' times can differ severalfold. K-points are counted before symmetry."], "calculated": {"the local density approximation": [{"method": "LDA", "program": "our DFT code", "notes": ["Its PAW files were made for PBE, and in tests two programs' LDA formation energies typically differed by 0.01 eV per atom, and by 0.02 in oxides."], "values": {"formation energy": -2.153}, "volume_above_measured_percent": -6.7, "vCPU_hours": 0.44, "longest_run": "Our DFT code, LDA relaxation (40 atoms, 20 k-points, 13 steps): 44 s on 16 vCPUs (AMD EPYC)"}], "GGAs": [{"method": "BLYP", "program": "our DFT code", "values": {"formation energy": -1.983}, "volume_above_measured_percent": 9.4, "vCPU_hours": 0.34, "longest_run": "Our DFT code, BLYP single point (40 atoms, 20 k-points, spin-polarised): 58 s on 4 vCPUs (Intel Xeon)"}, {"method": "PBE", "program": "VASP 6.6.1", "values": {"formation energy": -1.881}, "volume_above_measured_percent": 4.0}, {"method": "PBE", "program": "our DFT code", "values": {"formation energy": -1.877}, "volume_above_measured_percent": 4.1, "vCPU_hours": 0.56, "longest_run": "Our DFT code, PBE single point with band energies (40 atoms, 20 k-points, bands at 79 k-points): 68 s on 16 vCPUs (Intel Xeon)"}, {"method": "PBEsol", "program": "our DFT code", "values": {"formation energy": -1.924}, "volume_above_measured_percent": -1.5, "vCPU_hours": 0.43, "longest_run": "Our DFT code, PBEsol single point (40 atoms, 20 k-points, spin-polarised): 56 s on 4 vCPUs (Intel Xeon)"}, {"method": "PBEsol", "program": "VASP 6.6.1", "values": {"formation energy": -1.93}, "volume_above_measured_percent": -1.6}, {"method": "revPBE", "program": "our DFT code", "values": {"formation energy": -1.754}, "volume_above_measured_percent": 9.3, "vCPU_hours": 0.35, "longest_run": "Our DFT code, revPBE single point (40 atoms, 20 k-points, spin-polarised): 56 s on 4 vCPUs (Intel Xeon)"}, {"method": "RPBE", "program": "our DFT code", "values": {"formation energy": -1.75}, "volume_above_measured_percent": 10.6, "vCPU_hours": 0.35, "longest_run": "Our DFT code, RPBE single point (40 atoms, 20 k-points, spin-polarised): 56 s on 4 vCPUs (Intel Xeon)"}], "GGAs with dispersion forces": [{"method": "BEEF-vdW", "program": "VASP 6.6.1", "values": {"formation energy": -1.91}, "volume_above_measured_percent": 5.6}, {"method": "optB86b-vdW", "program": "VASP 6.6.1", "values": {"formation energy": -2.012}, "volume_above_measured_percent": -0.6}, {"method": "optB88-vdW", "program": "VASP 6.6.1", "values": {"formation energy": -2.087}, "volume_above_measured_percent": 0.4}, {"method": "PBE+D3", "program": "our DFT code", "values": {"formation energy": -1.918}, "volume_above_measured_percent": -1.0, "vCPU_hours": 0.45, "longest_run": "Our DFT code, PBE+D3 single point (40 atoms, 20 k-points, spin-polarised): 54 s on 4 vCPUs (Intel Xeon)"}, {"method": "rev-vdW-DF2", "program": "VASP 6.6.1", "values": {"formation energy": -2.004}, "volume_above_measured_percent": -0.3}, {"method": "revPBE+D3", "program": "our DFT code", "values": {"formation energy": -1.838}, "volume_above_measured_percent": -1.5, "vCPU_hours": 0.3, "longest_run": "Our DFT code, revPBE+D3 single point (40 atoms, 20 k-points, spin-polarised): 27 s on 4 vCPUs (AMD EPYC)"}, {"method": "rVV10", "program": "VASP 6.6.1", "values": {"formation energy": -2.039}, "volume_above_measured_percent": 1.8}, {"method": "vdW-DF-cx", "program": "VASP 6.6.1", "values": {"formation energy": -1.951}, "volume_above_measured_percent": -0.8}, {"method": "vdW-DF2", "program": "VASP 6.6.1", "values": {"formation energy": -2.154}, "volume_above_measured_percent": 7.5}, {"method": "vdW-DF3-opt2", "program": "VASP 6.6.1", "values": {"formation energy": -2.034}, "volume_above_measured_percent": -1.1}], "meta-GGAs": [{"method": "LAK", "program": "VASP 6.6.1", "values": {"formation energy": -2.08}, "volume_above_measured_percent": 2.9}, {"method": "MS2", "program": "VASP 6.6.1", "values": {"formation energy": -1.92}, "volume_above_measured_percent": -1.5}, {"method": "r²SCAN", "program": "our DFT code", "values": {"formation energy": -2.013, "cohesive energy": 5.06}, "volume_above_measured_percent": 0.0, "vCPU_hours": 1.1, "longest_run": "Our DFT code, r²SCAN relaxation (40 atoms, 20 k-points, 9 steps): 73 s on 16 vCPUs (Intel Xeon)"}, {"method": "r²SCAN", "program": "VASP 6.6.1", "values": {"formation energy": -2.025, "cohesive energy": 5.05}, "volume_above_measured_percent": 0.1}, {"method": "r²SCAN+D3", "program": "our DFT code", "values": {"formation energy": -2.038}, "volume_above_measured_percent": -2.3, "vCPU_hours": 0.42, "longest_run": "Our DFT code, r²SCAN+D3 single point with band energies (40 atoms, 20 k-points, bands at 80 k-points): 34 s on 16 vCPUs (Intel Xeon)"}, {"method": "r²SCAN+D4", "program": "our DFT code", "values": {"formation energy": -2.044}, "volume_above_measured_percent": -1.6, "vCPU_hours": 0.59, "longest_run": "Our DFT code, r²SCAN+D4 single point with band energies (40 atoms, 20 k-points, bands at 80 k-points): 37 s on 16 vCPUs (Intel Xeon)"}, {"method": "r²SCAN+rVV10", "program": "our DFT code", "values": {"formation energy": -2.047, "cohesive energy": 5.17}, "volume_above_measured_percent": -2.3, "vCPU_hours": 0.61, "longest_run": "Our DFT code, r²SCAN+rVV10 relaxation (40 atoms, 20 k-points, 10 steps): 45 s on 16 vCPUs (Intel Xeon)"}, {"method": "SCAN", "program": "VASP 6.6.1", "values": {"formation energy": -2.027}, "volume_above_measured_percent": -1.0}, {"method": "r²SCAN+rVV10, corrected for spin–orbit coupling", "program": "our DFT code", "structure_from": "r²SCAN+rVV10", "spin_orbit_shift_from": {"formation energy": "r²SCAN+rVV10+SOC in our DFT code"}, "values": {"formation energy": -2.036}, "vCPU_hours": 0.28, "longest_run": "Our DFT code, r²SCAN+rVV10+SOC single point with band energies (40 atoms, 18 k-points, bands at 12 k-points): 63 s on 16 vCPUs (Intel Xeon)"}, {"method": "r²SCAN, corrected for spin–orbit coupling", "program": "our DFT code", "structure_from": "r²SCAN", "spin_orbit_shift_from": {"formation energy": "r²SCAN+SOC in our DFT code"}, "values": {"formation energy": -2.002}, "vCPU_hours": 0.16, "longest_run": "Our DFT code, r²SCAN+SOC single point with band energies (40 atoms, 12 k-points, bands at 12 k-points): 37 s on 16 vCPUs (Intel Xeon)"}], "functionals with a Hubbard U": [{"method": "PBE+U", "program": "our DFT code", "is_fitted_to_such_measurements": true, "notes": ["The reference energies of O₂, F₂, Cl₂ and each metal with a U, and most values of U, were fitted to measured formation enthalpies, which may have included this crystal's."], "values": {"formation energy": -2.047}, "volume_above_measured_percent": 4.1, "vCPU_hours": 0.75, "longest_run": "Our DFT code, PBE+U single point with band energies (40 atoms, 80 k-points, bands at 15 k-points): 59 s on 16 vCPUs (Intel Xeon)"}], "hybrid functionals": [{"method": "B3LYP", "program": "our DFT code", "values": {"formation energy": -2.01}, "volume_above_measured_percent": 4.8, "vCPU_hours": 2.2, "longest_run": "Our DFT code, B3LYP relaxation (40 atoms, 6 k-points, 10 steps): 2.5 min on 16 vCPUs (Intel Xeon)"}, {"method": "HSE06", "program": "our DFT code", "values": {"formation energy": -1.869}, "volume_above_measured_percent": 0.6, "vCPU_hours": 1.9, "longest_run": "Our DFT code, HSE06 relaxation (40 atoms, 6 k-points, 8 steps): 91 s on 16 vCPUs (AMD EPYC)"}, {"method": "HSE06", "program": "VASP 6.6.1", "values": {"formation energy": -1.88}, "volume_above_measured_percent": 0.3}, {"method": "HSE06+D3", "program": "our DFT code", "values": {"formation energy": -1.892}, "volume_above_measured_percent": -4.8, "vCPU_hours": 1.8, "longest_run": "Our DFT code, HSE06+D3 relaxation (40 atoms, 6 k-points, 10 steps): 2.7 min on 16 vCPUs (Intel Xeon)"}, {"method": "HSEsol", "program": "our DFT code", "values": {"formation energy": -1.922}, "volume_above_measured_percent": -3.1, "vCPU_hours": 3.4, "longest_run": "Our DFT code, HSEsol relaxation (40 atoms, 6 k-points, 8 steps): 5.6 min on 16 vCPUs (AMD EPYC)"}, {"method": "PBE0", "program": "our DFT code", "values": {"formation energy": -1.878}, "volume_above_measured_percent": 0.6, "vCPU_hours": 1.7, "longest_run": "Our DFT code, r²SCAN single point with band energies (40 atoms, 20 k-points, bands at 81 k-points): 85 s on 16 vCPUs (Intel Xeon)"}, {"method": "r²SCAN0", "program": "our DFT code", "values": {"formation energy": -1.967}, "volume_above_measured_percent": -1.8, "vCPU_hours": 1.9, "longest_run": "Our DFT code, r²SCAN0 relaxation (40 atoms, 6 k-points, 8 steps): 2.2 min on 16 vCPUs (Intel Xeon)"}, {"method": "r²SCANh", "program": "our DFT code", "values": {"formation energy": -1.994}, "volume_above_measured_percent": -0.7, "vCPU_hours": 1.4, "longest_run": "Our DFT code, r²SCAN relaxation (40 atoms, 20 k-points, 9 steps): 73 s on 16 vCPUs (Intel Xeon)"}, {"method": "HSE06, corrected for spin–orbit coupling", "program": "our DFT code", "structure_from": "HSE06", "spin_orbit_shift_from": {"formation energy": "r²SCAN+SOC in our DFT code"}, "values": {"formation energy": -1.857}, "vCPU_hours": 1.8, "longest_run": "Our DFT code, HSE06+SOC single point with band energies (40 atoms, 8 k-points, bands at 2 k-points): 2.9 min on 32 vCPUs (AMD EPYC)"}]}, "without_a_value": [{"methods": ["AM05 in VASP"], "why": "It ran, and gave no value of this that we count. Its report says: Elemental O couldn't be calculated in AM05, so there is no formation energy."}, {"methods": ["r²SCAN in ABINIT"]}, {"methods": ["revTPSS in VASP"], "why": "Our set-up doesn't run it."}, {"methods": ["r²SCAN-L in VASP"], "why": "Our set-up doesn't run it."}, {"methods": ["OFR2 in VASP"], "why": "Our set-up doesn't run it."}]}